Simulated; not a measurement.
{"property": "core-level binding energies and their shifts (XPS)", "surface": "hydroxylated monoclinic HfO₂(001), with 7.6 bridging OH per nm²", "species": "HfCp(NMe2)3 ((cyclopentadienyl)tris(dimethylamido)hafnium), after a reaction on the surface. It has become C11H24HfN3 (with H from the slab, bonded to the surface's Hf and O). Within the slab 1 O–H bond opened.", "structure_from": "r²SCAN+rVV10 in our DFT code relaxed it, after a search with a learned potential. That search was for the whole adsorbate and met this product on the way, so other products may lie lower, and the barrier to it wasn't calculated. In that functional it lies at -1.85 eV from the clean slab and the free adsorbate.", "series": ["Core levels of the products of the adsorption of compounds of Hf on hydroxylated monoclinic HfO₂(001), with 7.6 bridging OH per nm², changing the ligands", "Core levels of the products of the adsorption of HfCp(NMe2)3 on hydroxylated HfO₂, changing its form and face", "Core levels of the products of the adsorption of HfCp(NMe2)3 on monoclinic HfO₂(001), changing how the surface is ended"], "slab": "The slab was cut from the bulk crystal, with 4 trilayers, of which the lowest is held. Water was split on it, at places that were sought with the learned potential PET-MAD and ranked in r²SCAN+rVV10. Its back has the same ending, which is held too. Here its cell has 39 H, 72 O, 33 Hf, 11 C and 3 N in all, on 1.06 nm², which makes 0.95 of the added species per nm².", "definition": "A binding energy is the energy that takes one electron out of that atom's core shell, with the other electrons relaxed and the nuclei held, as in the main line of an X-ray photoelectron spectrum (XPS). It counts from the clean face's vacuum level, with the substrate's own lines held where they are on the clean face, as spectra are aligned in practice. A measured spectrum counts from the sample's Fermi level, and so lies several eV lower, so it's the distances between the lines here, the substrate's included, that compare with one. A shift is this line less the other, so that a positive one is a higher binding energy. Its initial-state part is the change in the depth of the shell's Kohn–Sham level without a hole, and its final-state part is the rest, which is negative where the hole is better screened. Satellites, multiplets and vibrations are left out.", "method": "Plane-wave PAW DFT in VASP 6.6.1, in r²SCAN, HSE06 and PBEsol, all on that one structure, with a cutoff of 450 eV, real-space projectors, Gaussian smearing of 0.05 eV, the Γ point, and the Coulomb kernel cut off across the vacuum. The PAW files are H, O, Hf_sv_GW, C and N_GW. Each energy is the difference of two self-consistent total energies, with and without the hole (ΔSCF). The hole is spherical and has no spin, and the rest of the core is frozen. The runs have no spin. The electron leaves the slab. Our own classical correction turns the thin slab, with a hole in every cell, into a thick solid with one hole. It treats the hole as a charge in a layered dielectric (after Komsa and Pasquarello, Phys. Rev. Lett. 110, 095505, 2013), whose permittivity is the slab's own answer to a field in r²SCAN. With a hole the bands' fillings are held, with few or no empty bands, so VASP's warnings of too few bands and of their order are expected. The energy is minimised until a step gains under 3 meV, or for at most 16 steps (twice, if those still gain over 30), in PBEsol from the ground state's orbitals, and then in each other functional from the last one's. That aims at the state which grows out of the ground state, though where the hole pulls an empty level down, electrons can drift into it. Charges are Bader's, from critic2, and count the hole's own. They're only a rough guide to a shift, since a hole makes its atom's basin swell, and the border between two atoms of one element moves easily. So a species' gain of Bader electrons overstates what the hole draws from the slab, most of all where its atom is bonded to the surface. A bond here is a distance within about 0.4 Å of the sum of two covalent radii.", "scale": "The calculation gives only differences, so each functional is made to match one measured line of each element, which no shift depends on: Hf 4f7/2 at 14.2 eV from the Fermi level in hafnium (as given by the X-Ray Data Booklet), with HSE06 made to match r²SCAN on HfCl4 gas instead; N 1s at 405.52 eV in NH3 gas (as given by Jana and Herbert, 2023); C 1s at 290.84 eV in CH4 gas (as given by Wang and Chong, 2025); O 1s at 539.9 eV in H2O gas (as given by Ozaki et al., 2016). ", "known_errors": "Our lab check was on OH, water and small molecules on oxides, half of them on TiO₂. r²SCAN missed 14 measured shifts between two lines of one element in one sample by 0.30 eV on average, or 11% of their mean size (HSE06 by 0.31 eV and PBEsol by 0.29 eV), and by 1.1 at most, and had the right sign in 14 of the 14 of 0.2 eV or more. It missed 4 distances between lines of unlike elements by 0.34 eV on average, or 0.16% (HSE06 by 0.26 eV and PBEsol by 0.53 eV), and by 0.5 at most. That met our own marks. It had no case like this one, with such a species on this sort of substrate, so these values' errors may be larger. A transition metal's own line in a compound is less sure: r²SCAN missed 6 measured shifts of Ti, Cr, Fe and Co between gases by 0.45 eV on average, or 18% (HSE06 by 0.30 eV). The scale of Hf is set in a metallic crystal, and carries over to other materials less well. On such scales r²SCAN's binding energies of gases were off from measurements by -0.1 to +0.1 eV for Sn, -1.2 to -0.3 eV for Ti, -1.1 to -0.3 eV for Cr, +0.3 to +0.4 eV for Fe and +0.2 to +0.9 eV for Co (at most 0.3%), and no other element was tested. A distance between such a line and another element's has that error too, and shifts between like compounds should be surer. On the molecules by which we chose the PAW files, r²SCAN's shifts differed on average from those of all-electron PySCF, whose whole core relaxes, by 0.04 eV for Hf (2%; 3 molecules; 0.25 eV in the final-state part alone), 0.04 eV for N (1%; 8 molecules; 0.02 eV in the final-state part alone), 0.05 eV for C (1%; 10 molecules; 0.03 eV in the final-state part alone) and 0.03 eV for O (2%; 8 molecules; 0.05 eV in the final-state part alone). In tests on a few insulators and semiconductors, a line moved by 0.03 eV on average and 0.16 at most with the holes twice as far apart, at the same coverage (21 holes, in PBEsol); by 0.03 eV on average and 0.10 at most with a thicker slab (9 holes, in PBEsol); by 0.01 eV on average and 0.08 at most with a finer k-mesh (15 holes, in PBEsol); by 0.03 eV on average and 0.13 at most with a cutoff of 600 eV and exact projectors (9 holes, in r²SCAN). Between our thin slabs of one compound, the distance of the substrate's own lines from each other varies by up to about 0.4 eV (0.7 in SrTiO₃). No shift of a surface species from a free molecule was checked against measurements, and such a one also has the error of the face's vacuum level. The lines are for this coverage, and include the field of the species in the other cells. In three PBEsol tests outside metals, a quarter of the coverage moved a line by 0.14 to 0.37 eV, or 14 to 27% of the species' change to the vacuum level. A line also depends on its structure: bonds 0.02 Å shorter moved one molecule's Hf 4f by 0.22 eV.", "substrate": {"about": "Its own lines are of a hole on one atom near the clean slab's middle, which is only 5 Å under its outermost atoms, moved by their initial-state shifts to the mean of that element's atoms there.", "binding_energy_eV": {"Hf 4f7/2": {"r²SCAN": 21.39, "HSE06": 21.39, "PBEsol": 21.0}, "O 1s": {"r²SCAN": 535.3, "HSE06": 535.31, "PBEsol": 535.4}}, "standard_deviation_of_those_atoms'_levels_in_r²SCAN_eV": {"Hf": 0.03, "O": 0.16}, "electronic_permittivity_in_the_slab's_middle_in_r²SCAN": 4.3, "change_of_the_vacuum_level_from_the_clean_face's_in_r²SCAN_eV": -1.05}, "lines": [{"line": "Hf 4f7/2", "atom": "Hf1", "which_is": "Hf in C11H24HfN3, bonded to 3 N and 5 C, and to O of the surface", "atoms_like_it_with_itself": 1, "bond_lengths_ang": {"N": [2.16, 2.16, 2.31], "C": [2.61, 2.61, 2.64, 2.67, 2.68], "surface O": [2.09]}, "height_over_the_clean_face's_outermost_heavy_atom_ang": 2.1, "binding_energy_eV": {"r²SCAN": 21.8, "HSE06": 21.82, "PBEsol": 21.42}, "shifts": [{"from": "the substrate's own line", "eV": {"r²SCAN": 0.4, "HSE06": 0.44, "PBEsol": 0.42}, "initial-state_part_in_r²SCAN_eV": 0.66, "final-state_part_in_r²SCAN_eV": -0.26}, {"from": "free HfCp(NMe2)3's Hf bonded to 3 N and 5 C", "eV": {"r²SCAN": 1.35, "HSE06": 1.44, "PBEsol": 1.25}, "initial-state_part_in_r²SCAN_eV": 2.38, "final-state_part_in_r²SCAN_eV": -1.03}], "in_r²SCAN": {"bader_charge_without_and_with_the_hole_e": [2.38, 2.32], "species'_gain_of_bader_electrons_with_the_hole": 0.26, "correction_for_the_hole's_images_already_included_eV": 3.63}}, {"line": "N 1s", "atom": "N2", "which_is": "N in C11H24HfN3, bonded to 2 C and Hf, and to Hf of the surface", "atoms_like_it_with_itself": 1, "bond_lengths_ang": {"C": [1.47, 1.48], "Hf": [2.16], "surface Hf": [2.48]}, "height_over_the_clean_face's_outermost_heavy_atom_ang": 1.3, "binding_energy_eV": {"r²SCAN": 403.35, "HSE06": 403.46, "PBEsol": 403.47}, "shifts": [{"from": "free HfCp(NMe2)3's N bonded to 2 C and Hf (the mean of 3 such atoms, at 402.88 eV in r²SCAN, which lie from 402.71 to 402.98)", "eV": {"r²SCAN": 0.48, "HSE06": 0.59, "PBEsol": 0.39}, "initial-state_part_in_r²SCAN_eV": 1.62, "final-state_part_in_r²SCAN_eV": -1.14}], "in_r²SCAN": {"bader_charge_without_and_with_the_hole_e": [-1.28, -1.2], "species'_gain_of_bader_electrons_with_the_hole": 0.18, "correction_for_the_hole's_images_already_included_eV": 3.52}}, {"line": "C 1s", "atom": "C3", "which_is": "C in C11H24HfN3, bonded to 3 H and N", "atoms_like_it_with_itself": 2, "bond_lengths_ang": {"H": [1.09, 1.09, 1.09], "N": [1.47]}, "height_over_the_clean_face's_outermost_heavy_atom_ang": 1.8, "binding_energy_eV": {"r²SCAN": 290.37, "HSE06": 290.44, "PBEsol": 290.28}, "shifts": [{"from": "free HfCp(NMe2)3's C bonded to 3 H and N", "eV": {"r²SCAN": -0.38, "HSE06": -0.33, "PBEsol": -0.45}, "initial-state_part_in_r²SCAN_eV": 0.74, "final-state_part_in_r²SCAN_eV": -1.12}], "in_r²SCAN": {"bader_charge_without_and_with_the_hole_e": [0.41, -0.76], "species'_gain_of_bader_electrons_with_the_hole": 0.13, "range_of_the_like_atoms'_initial-state_shifts_from_this_one_eV": [0.0, 0.09], "correction_for_the_hole's_images_already_included_eV": 3.54}}, {"line": "C 1s", "atom": "C4", "which_is": "C in C11H24HfN3, bonded to 3 H and N", "atoms_like_it_with_itself": 4, "bond_lengths_ang": {"H": [1.09, 1.1, 1.1], "N": [1.46]}, "height_over_the_clean_face's_outermost_heavy_atom_ang": 2.2, "binding_energy_eV": {"r²SCAN": 291.0, "HSE06": 291.07, "PBEsol": 290.89}, "shifts": [{"from": "free HfCp(NMe2)3's C bonded to 3 H and N", "eV": {"r²SCAN": 0.25, "HSE06": 0.3, "PBEsol": 0.16}, "initial-state_part_in_r²SCAN_eV": 1.29, "final-state_part_in_r²SCAN_eV": -1.04}], "in_r²SCAN": {"bader_charge_without_and_with_the_hole_e": [0.4, -0.76], "species'_gain_of_bader_electrons_with_the_hole": 0.12, "range_of_the_like_atoms'_initial-state_shifts_from_this_one_eV": [-0.11, 0.32], "correction_for_the_hole's_images_already_included_eV": 3.6}}, {"line": "N 1s", "atom": "N5", "which_is": "N in C11H24HfN3, bonded to H, 2 C and Hf", "atoms_like_it_with_itself": 1, "bond_lengths_ang": {"H": [1.05], "C": [1.48, 1.48], "Hf": [2.31]}, "hydrogen_bonds": ["donated to O, 1.62 Å from the H"], "height_over_the_clean_face's_outermost_heavy_atom_ang": 1.7, "binding_energy_eV": {"r²SCAN": 404.94, "HSE06": 405.05, "PBEsol": 404.96}, "shifts": [{"from": "free HfCp(NMe2)3's N bonded to 2 C and Hf (the mean of 3 such atoms, at 402.88 eV in r²SCAN, which lie from 402.71 to 402.98)", "eV": {"r²SCAN": 2.06, "HSE06": 2.18, "PBEsol": 1.88}, "initial-state_part_in_r²SCAN_eV": 2.69, "final-state_part_in_r²SCAN_eV": -0.63}], "in_r²SCAN": {"bader_charge_without_and_with_the_hole_e": [-1.26, -1.23], "species'_gain_of_bader_electrons_with_the_hole": 0.14, "correction_for_the_hole's_images_already_included_eV": 3.54}}, {"line": "N 1s", "atom": "N6", "which_is": "N in C11H24HfN3, bonded to 2 C and Hf", "atoms_like_it_with_itself": 1, "bond_lengths_ang": {"C": [1.46, 1.46], "Hf": [2.16]}, "hydrogen_bonds": ["accepted from O, 1.56 Å from the H"], "height_over_the_clean_face's_outermost_heavy_atom_ang": 2.2, "binding_energy_eV": {"r²SCAN": 403.39, "HSE06": 403.46, "PBEsol": 403.51}, "shifts": [{"from": "free HfCp(NMe2)3's N bonded to 2 C and Hf (the mean of 3 such atoms, at 402.88 eV in r²SCAN, which lie from 402.71 to 402.98)", "eV": {"r²SCAN": 0.51, "HSE06": 0.59, "PBEsol": 0.43}, "initial-state_part_in_r²SCAN_eV": 1.42, "final-state_part_in_r²SCAN_eV": -0.91}], "in_r²SCAN": {"bader_charge_without_and_with_the_hole_e": [-1.28, -1.2], "species'_gain_of_bader_electrons_with_the_hole": 0.18, "correction_for_the_hole's_images_already_included_eV": 3.61}}, {"line": "C 1s", "atom": "C7", "which_is": "C in C11H24HfN3, bonded to H, 2 C and Hf", "atoms_like_it_with_itself": 5, "bond_lengths_ang": {"H": [1.07], "C": [1.4, 1.41], "Hf": [2.68]}, "height_over_the_clean_face's_outermost_heavy_atom_ang": 4.3, "binding_energy_eV": {"r²SCAN": 290.03, "HSE06": 290.17, "PBEsol": 290.02}, "shifts": [{"from": "free HfCp(NMe2)3's C bonded to H, 2 C and Hf", "eV": {"r²SCAN": 0.1, "HSE06": 0.13, "PBEsol": 0.04}, "initial-state_part_in_r²SCAN_eV": 0.99, "final-state_part_in_r²SCAN_eV": -0.89}], "in_r²SCAN": {"bader_charge_without_and_with_the_hole_e": [-0.17, -1.29], "species'_gain_of_bader_electrons_with_the_hole": 0.17, "range_of_the_like_atoms'_initial-state_shifts_from_this_one_eV": [-0.05, 0.07], "correction_for_the_hole's_images_already_included_eV": 3.81}}, {"line": "Hf 4f7/2", "atom": "Hf8", "which_is": "surface Hf bonded to 6 O, and to N of the species", "atoms_like_it_with_itself": 1, "bond_lengths_ang": {"O": [2.07, 2.11, 2.12, 2.13, 2.14, 2.23], "species N": [2.48]}, "height_over_the_clean_face's_outermost_heavy_atom_ang": -1.0, "binding_energy_eV": {"r²SCAN": 21.59, "HSE06": 21.61, "PBEsol": 21.17}, "shifts": [{"from": "the substrate's own line", "eV": {"r²SCAN": 0.2, "HSE06": 0.22, "PBEsol": 0.17}, "initial-state_part_in_r²SCAN_eV": 0.2, "final-state_part_in_r²SCAN_eV": 0.0}], "in_r²SCAN": {"bader_charge_without_and_with_the_hole_e": [2.64, 2.75], "correction_for_the_hole's_images_already_included_eV": 3.31}}, {"line": "O 1s", "atom": "O9", "which_is": "surface O bonded to 2 Hf, and to Hf of the species", "atoms_like_it_with_itself": 1, "bond_lengths_ang": {"Hf": [2.11, 2.18], "species Hf": [2.09]}, "height_over_the_clean_face's_outermost_heavy_atom_ang": 0.0, "binding_energy_eV": {"r²SCAN": 535.21, "HSE06": 535.22, "PBEsol": 535.31}, "shifts": [{"from": "the substrate's own line", "eV": {"r²SCAN": -0.09, "HSE06": -0.09, "PBEsol": -0.09}, "initial-state_part_in_r²SCAN_eV": -0.02, "final-state_part_in_r²SCAN_eV": -0.07}], "in_r²SCAN": {"bader_charge_without_and_with_the_hole_e": [-1.3, -0.79], "correction_for_the_hole's_images_already_included_eV": 3.4}}, {"line": "O 1s", "atom": "O10", "which_is": "surface O bonded to 2 Hf", "atoms_like_it_with_itself": 1, "bond_lengths_ang": {"Hf": [2.0, 2.03]}, "hydrogen_bonds": ["accepted from N, 1.62 Å from the H"], "height_over_the_clean_face's_outermost_heavy_atom_ang": -0.8, "binding_energy_eV": {"r²SCAN": 534.45, "HSE06": 534.41, "PBEsol": 534.58}, "shifts": [{"from": "the substrate's own line", "eV": {"r²SCAN": -0.85, "HSE06": -0.9, "PBEsol": -0.82}, "initial-state_part_in_r²SCAN_eV": -0.81, "final-state_part_in_r²SCAN_eV": -0.04}], "in_r²SCAN": {"bader_charge_without_and_with_the_hole_e": [-1.28, -0.77], "correction_for_the_hole's_images_already_included_eV": 3.29}}], "agreement_of_the_functionals": {"shifts_whose_sign_they_agree_on": 9, "shifts_whose_sign_they_disagree_on": 0, "other_shifts_within_0.1_eV_of_zero_in_one_or_more": 2, "their_mean_span": "0.12 eV, or 21% of the shifts' mean size"}, "clean_face's_top_atoms'_binding_energies_in_r²SCAN_eV": ["O bonded to H and 2 Hf, 0.0 Å deep: 536.45", "Hf bonded to 6 O, 1.2 Å deep: 21.38", "Hf bonded to 7 O, 1.5 Å deep: 21.54", "O bonded to 2 Hf, 0.3 Å deep: 534.67", "O bonded to 3 Hf, 1.7 Å deep: 535.20", "O bonded to 4 Hf, 2.8 Å deep: 535.68", "O bonded to H and 2 Hf, 0.7 Å deep: 536.60"], "structure": {"about": "In Å, with z along the outward normal. The atoms with lines are numbered, and the rest of the species and the slab's nearest atoms follow.", "cell_ang": [[10.179, 0.0, 0.0], [0.0, 10.368, 0.0], [0.0, 0.0, 26.0]], "atoms": ["Hf1 0.00 0.00 0.00", "N2 1.99 -0.35 -0.77", "C3 2.92 -1.36 -0.26", "C4 -1.77 2.49 0.16", "N5 -1.85 -1.33 -0.34", "N6 -0.36 2.12 0.16", "C7 1.30 -0.84 2.19", "Hf8 1.18 -0.77 -3.08", "O9 -0.31 0.32 -2.05", "O10 -2.14 -1.90 -2.90", "H -1.79 -1.46 -1.39", "C 0.14 -1.62 2.05", "C 0.93 0.48 2.46", "C -0.48 0.52 2.54", "C -0.97 -0.77 2.30", "H 0.10 -2.68 1.87", "H 2.30 -1.22 2.15", "H 1.60 1.31 2.63", "H -1.08 1.39 2.76", "H -2.01 -1.06 2.34", "C 2.61 0.98 -0.57", "H 2.66 1.24 0.49", "H 3.64 0.96 -0.94", "H 2.07 1.76 -1.12", "H 2.42 -2.32 -0.11", "H 3.77 -1.51 -0.92", "H 3.35 -1.04 0.70", "C 0.37 3.11 0.94", "H -2.32 1.92 -0.58", "H -2.25 2.35 1.14", "H -1.89 3.55 -0.11", "H 0.04 3.16 1.99", "H 1.44 2.91 0.93", "H 0.22 4.11 0.50", "C -3.12 -0.61 -0.12", "C -1.97 -2.73 0.14", "H -3.16 -0.14 0.86", "H -3.22 0.18 -0.86", "H -3.98 -1.27 -0.24", "H -1.05 -3.27 -0.08", "H -2.79 -3.22 -0.39", "H -2.18 -2.77 1.20", "H 0.11 2.58 -1.25", "H 3.67 -1.09 -2.70", "Hf -0.96 -3.38 -3.54", "Hf -3.84 -0.88 -3.36", "H -4.22 -3.14 -1.85", "O 2.39 0.77 -3.76", "O 3.05 -1.77 -3.06", "O -5.25 0.19 -2.44", "O 0.33 -2.33 -1.90", "O 0.63 -2.24 -4.53", "Hf -0.91 1.76 -3.56", "H 6.07 2.10 -1.81", "O 0.10 0.25 -4.74", "O -4.77 -2.41 -2.14", "O 0.36 2.82 -2.22", "H 0.85 -3.10 -1.65", "H -1.47 4.07 -2.44", "O 3.04 3.42 -2.86", "O -2.11 3.40 -2.77", "O -1.66 -2.77 -5.51", "Hf 4.20 1.70 -3.57", "O 5.44 2.77 -2.10", "O -2.66 -4.51 -3.87", "O -2.68 0.77 -3.79"]}, "run_times": ["the ground state of a slab in VASP, in PBEsol and then r²SCAN and then HSE06, with its answer to a field (158 atoms): 3,266 s on 16 vCPUs (AMD EPYC).", "a core hole of a slab in VASP, in PBEsol and then r²SCAN and then HSE06, 10 runs (158 atoms): 1,412 to 3,775 s each on 16 vCPUs (AMD EPYC, Intel Xeon)."]}